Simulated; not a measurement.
{"formula": "SnO", "space_group": "Pmn2_1", "property": "point defect", "of": {"defect": "F on O's site"}, "method": {"name": "r²SCAN+rVV10 supercell at one k-point, searched from several starting structures in PBEsol, corrected for its size, and set against HSE06's band edges", "program": "VASP 6.6.1, with our DFT code for the band edges and the permittivity, and pydefect 0.10.1 for the correction"}, "notes": ["Charges from +1 to −1 were calculated, in a supercell of 48 atoms whose images lie 9.9 Å apart. There, at one mean-value k-point, away from Γ, VASP relaxed ten defect structures with PBEsol, and then, with r²SCAN+rVV10, the best at each charge that the defect held. A relaxation stops, often at its first step in the second functional, once it is predicted to gain under 4 meV more in the first or 8 meV in the second, and that gain is counted. One that runs out of steps may have up to 50 meV left. The size correction (after Kumagai and Oba) uses a static permittivity of 9.5 to 13.9 by axis.", "Only the nearest neighbours are listed, so longer bonds may be left out.", "The remaining notes are on the crystal's structure and ground state.", "A real form can lie above another if it is made at high pressure or temperature. DFT can also misrank two forms, as r²SCAN puts rutile above anatase, and hcp Co above bcc.", "The gap in r²SCAN+rVV10 is typically 20 to 30% too narrow, by our tests."], "caution": "Some of these results are doubtful; see the notes after them.", "values": {"host_band_gap_eV": 2.08, "stable_charges": [1, -1], "transition_levels": [{"charges": "+1/-1", "above_valence_band_eV": 1.75, "below_conduction_band_eV": 0.33}], "formation_energy_with_fermi_level_at_valence_band_top_eV": {"+1": -0.63, "-1": 2.88}, "formation_energy_with_fermi_level_in_mid_gap_eV": 0.41, "growth_for_these_energies": {"favours_the_defect": "most", "chemical_potentials_from_elements_at_0_K_eV": {"F": -3.66, "O": -2.93}, "in_equilibrium_with": ["the phases into which the crystal would decompose, in its place", "solid SnO₂ from the Materials Project", "solid SnF₂ from the Materials Project"]}}, "structure": {"cell": {"a": 3.303, "b": 5.757, "c": 4.001}, "sites": [["Sn", "2a", 0, 0.2295, 0], ["O", "2a", 0, 0.8936, 0.2156]], "relaxed_in": "r²SCAN+rVV10", "starting_structure": "a calculated one from the Materials Project"}, "ground_state": {"method": "r²SCAN+rVV10", "program": "our DFT code", "energy_above_hull_meV_per_atom": 130, "magnetic_order": "none"}, "notes_on_the_results": {"notes": ["Aligned by the mean electrostatic potential, HSE06's valence-band top lies 0.27 eV below r²SCAN+rVV10's, and its conduction-band bottom 0.16 eV above r²SCAN+rVV10's, whose gap is 1.65 eV with the supercell's settings. These values leave out spin–orbit coupling, which narrows the ground state's gap by 0.08 eV. Unless it is said below, a deep level stays put while those edges move, so its depth changes by that edge's shift.", "The level (+1/−1) takes more than one electron at once (negative U), and there the charge 0 lies 0.29 eV higher by a hydrogen-like estimate.", "At a charge of +1, it has 3 Sn at 2.28 to 2.34 Å, where O had 3 Sn at 2.12 Å. At a charge of −1, it has 3 Sn at 2.35 Å and 3 O at 2.65 to 2.77 Å, where O had 3 Sn at 2.12 Å (of which 2 Sn are now 3.07 Å away), and lies 1.7 Å off the site.", "These energies put the crystal 130 meV per atom above its competing phases of other formulas, so it is taken as level with them, which narrows the chemical potentials' range or fixes them.", "At a charge of −1 the extra electrons spread widely from each of the search's usual starting structures that settled in PBEsol, whose conduction band lies too low. So three distorted starting structures were relaxed again at a k-point where that band lies 0.51 eV higher. The lowest structure that kept those electrons localised was relaxed in r²SCAN+rVV10 at the usual k-point, and kept them there too.", "F₂ and O₂ are taken as no richer than at 1000 K and 1 bar, and all else is at 0 K. With the Fermi level less than 0.63 eV above the valence-band top its energy is below zero, so it would form until it had pushed the Fermi level back. No growth is in equilibrium with so unstable a crystal. Its own atoms' chemical potentials are on average 0.13 eV higher than those that are used, and one element's may be many times that, which would shift the formation energies, but not the levels.", "The remaining notes are on the crystal's structure and ground state.", "Another structure of this formula, a measured one (COD 1100021) in space group P4/nmm, lies 91 meV per atom below the crystal."], "on_the_method": {"known_error": "Twenty donors' levels were 0.15 eV from measured ones on average, but the seven deeper than 0.1 eV were 0.4 off and the worst 1.4; formation energies were 0.5 eV off for Schottky and Frenkel pairs, nearly all in halides, and a like calculation of neutral oxygen vacancies was 0.8 eV off."}}, "run_times": {"this_property": ["Our DFT code, r²SCAN single point, 2 runs (4 atoms): 3 s (120 k-points) and 7 s (490 k-points) on 4 vCPUs (Intel Xeon 6975P-C).", "Our DFT code, r²SCAN single point with band energies, 3 runs (4 atoms, 120 k-points): from 3 s (bands at 20 k-points) to 8 s (bands at 151 k-points) on 4 vCPUs, summing to 15 s.", "Our DFT code, HSE06 single point with band energies (4 atoms, 120 k-points, bands at 5 k-points): 32 s on 16 vCPUs (AMD EPYC).", "Our DFT code, r²SCAN single point with band energies (4 atoms, 315 k-points, bands at 4 k-points): 5 s on 4 vCPUs (AMD EPYC).", "Our DFT code, r²SCAN DFPT Γ-point phonons, permittivity and Born charges with their ground state (4 atoms, 180 k-points, further k-points of its own for the field's response): 30 s on 4 vCPUs (Intel Xeon 6975P-C).", "pydefect, finite-size charge corrections, 10 runs: 2 to 3 s each on 4 vCPUs (AMD EPYC), summing to 24 s.", "Its runs, timed or not, include those on the perfect crystal, and any on an element, but not those behind its hull of competing phases."]}}